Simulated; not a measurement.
{"formula": "LiCa2YSe4", "space_group": "P2/m", "property": "spin–orbit splittings at the band edges", "method": {"name": "r²SCAN with spin–orbit coupling", "program": "dft", "known_error": "In our tests on 11 semiconductors with no atom heavier than tellurium, r²SCAN's split-off energies were typically 5% under the measured ones (in Carrier and Wei, arXiv:cond-mat/0403409), while its gaps are usually too narrow, and its spin splittings have had only one test against measurement (Sakano et al., arXiv:1205.3005)."}, "notes": ["The bands, and so the gap, were made self-consistent with spin–orbit coupling, with no atom moved.", "The crystal has an inversion, which with time reversal keeps every level twofold, so no band's spins are split.", "The remaining notes are on the crystal's structure and ground state.", "The gap in r²SCAN is typically 20 to 30% too narrow, by our tests."], "structure": {"cell": {"a": 7.086, "b": 4.14, "c": 7.104, "beta": 108.75}, "sites": [["Li", "1a", 0, 0, 0], ["Ca", "1f", 0, 0.5, 0.5], ["Ca", "1g", 0.5, 0, 0.5], ["Y", "1e", 0.5, 0.5, 0], ["Se", "2m", 0.252, 0, 0.7612], ["Se", "2n", 0.2511, 0.5, 0.2429]], "relaxed_in": "r²SCAN", "starting_structure": "a calculated one from the Alexandria database"}, "values": {"r²SCAN_gap_without_the_coupling_eV": 1.66, "r²SCAN_gap_with_the_coupling_eV": 1.53, "valence_top_at": "Γ", "conduction_bottom_at": "Γ", "valence_split_off_energy_eV": 0.39, "valence_spin_splitting_meV": 0, "valence_spin_splitting_coefficient_α_eV_Å": 0, "conduction_spin_splitting_meV": 0, "conduction_spin_splitting_coefficient_α_eV_Å": 0}, "ground_state": {"method": "r²SCAN", "program": "dft", "energy_above_hull_meV_per_atom": 30, "magnetic_order": "none"}, "notes_on_the_results": {"notes": ["Without the coupling, the valence edge at Γ has three levels within 94 meV. With it, the second pair of levels there lies 56 meV lower than the first, and the third 428 meV lower. That fits one threefold level which the crystal field has split, with a split-off energy of 392 meV, though the levels' orbitals weren't examined.", "Without the coupling, the conduction edge isn't a threefold level that lies clear of the other bands, so it gets no split-off energy."]}, "run_times": {"this_property": ["r²SCAN+SOC single point with band energies (8 atoms, 54 k-points, with a search for the band edges over many further k-points): 13 s on 16 vCPUs (Intel Xeon)."]}}